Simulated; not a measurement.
{"formula": "Nb2WAu", "space_group": "Cmmm", "property": "Bader charges", "method": {"name": "r²SCAN, with Bader's analysis of the density", "program": "our DFT code", "known_error": "In our tests on over 100 crystals, our DFT code's and VASP's mean charges of an element differed by 0.01 e in the median, and by about 0.3 e at most, in perchlorates, where our DFT code's match a calculation with all the electrons."}, "notes": ["A Bader charge is not an oxidation state: in a salt it's usually smaller, and in an alloy it also counts how the atoms share the space.", "Our own script averages the atoms' charges, and gives any maximum of the density on a bond between two like atoms of a non-metal or metalloid to those atoms.", "Electrons between the atoms, as in an electride, count as an atom's unless the density has a maximum there.", "The values leave out spin–orbit coupling."], "values": {"mean_charges_e": {"Nb": 0.63, "W": -0.44, "Au": -0.81}, "mean_basin_volumes_Å3": {"Nb": 15.2, "W": 18.5, "Au": 19.7}}, "structure": {"cell": {"a": 3.335, "b": 4.42, "c": 9.284}, "sites": [["Nb", "4k", 0, 0, 0.2463], ["W", "2b", 0.5, 0, 0], ["Au", "2c", 0.5, 0, 0.5]], "relaxed_in": "r²SCAN", "starting_structure": "a calculated one from the Alexandria database"}, "ground_state": {"method": "r²SCAN", "program": "our DFT code", "energy_above_hull_meV_per_atom": 54, "magnetic_order": "none"}, "run_times": {"this_property": ["Our DFT code, r²SCAN single point with Bader charges (4 atoms, 3,200 k-points): 46 s on 4 vCPUs (Intel Xeon)."]}}